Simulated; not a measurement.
{"material": "VAu₂ on ZnO(0001)", "family": "contacts to zinc oxide and gallium oxide", "design": {"semiconductor": "ZnO", "face": "(0001)", "contact": "VAu2"}, "method": "Our DFT code. The contact is strained by up to 7% to fit the semiconductor's face, in up to eight orientations. For each, the learned potential PET-MAD searches where the two crystals end and how their outer atoms lie. Cells are ranked by its interface energy plus its energy for straining 1 nm of the contact. The lowest four, of those within 0.4 J/m² of the lowest, are relaxed in r²SCAN with PAW at 480 eV. Each alternates semiconductor and contact, with no vacuum and two interfaces, which are searched separately. Unless the face is polar, its barrier is the mean of the two. The electrostatic potential in the semiconductor's middle places the bulk's HSE06 band edges against r²SCAN's Fermi level, and the result is the mean over the cells. A cell's k-mesh is shifted to leave out the zone's centre and its other high-symmetry points, so that r²SCAN's narrow gap holds the Fermi level back less. VASP supplied the edges' small steps from the k-mesh to the true extrema, and the valence edge's rise by spin–orbit coupling.", "check_against_measurements": {"summary": "This method failed its comparison with measurements on such contacts. Against published electron barriers of 28 contacts on ZnO and β-Ga₂O₃, it was 0.57 eV off (root mean square), and 0.28 eV too low on average. The difference between two contacts was 0.75 eV off, which is worse than the 0.25 eV of predicting none, as it makes barriers vary with the metal far more than measured ones do. Compounds and interface energies are unchecked. That comparison came before the search was made to favour stoichiometric faces, and a rerun of most of its cases was still worse than predicting none. The calculated gaps of ZnO and β-Ga₂O₃ are only 2.50 and 4.19 eV, against a measured 3.35 (as quoted in Allen's thesis, University of Canterbury, 2008) and 4.88 (as quoted by Mock et al., Physical Review B 96, 245205, 2017), so hole barriers are probably too low. So these values are this method's, and aren't known to be a real contact's.", "properties": {}}, "no_result": "1 of its 1 cells gave no result, as their electrons didn't reach self-consistency, their distances or energies were impossible, or their runs were lost.", "run_times": ["structure search with the learned potential PET-MAD (177 atoms): 934 s on 16 vCPUs (AMD EPYC).", "r²SCAN relaxation in our DFT code (177 atoms): 669 s on 16 vCPUs (Intel Xeon)."]}